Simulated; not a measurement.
{"formula": "Ca2V2O7(O2)", "space_group": "C2/c", "property": "shifts of the vibrations at Γ with pressure", "method": {"name": "harmonic modes at Γ, from force constants by displacements in r²SCAN, in cells with 2% less and more volume, with the shape and atoms relaxed, in the same magnetic order", "program": "The DFT code, with our own scripts for the modes and their slopes", "known_error": "We haven't tested a magnet's slopes against measurement, but in 14 insulators without moments, half of 62 measured slopes, all under 10 cm⁻¹ per GPa, were met within 0.4."}, "notes": ["A Grüneisen parameter is −d ln ν/d ln V, and a slope is that times the frequency over the bulk modulus, both at zero pressure and 0 K.", "Under 50 cm⁻¹ neither a Grüneisen parameter nor a slope counts as a value, since a small error in the forces can change them much.", "In our tests, two codes' Grüneisen parameters differed by up to 0.15 for lines above 170 cm⁻¹, and mostly by up to 0.4 for those from 90 to 150, and none under 90 was compared. For a line near 90 cm⁻¹ that pressure softens fast, they were −5.9 and −4.4.", "Polar modes are taken at their transverse frequencies.", "The cell's angles change too, so the axes' changes needn't add up to the volume's.", "The remaining notes are on the crystal's structure and ground state.", "Where the moments lie on non-metals, the gap in r²SCAN can be far narrower than a hybrid functional's.", "r²SCAN can choose the wrong magnetic order, or give one to a crystal that really has none."], "caution": "The crystal's structure or ground state is in some doubt; see the notes after the results.", "structure": {"cell": {"a": 15.507, "b": 6.539, "c": 8.465, "beta": 114.43}, "sites": [["Ca", "8f", 0.2262, 0.0899, 0.298], ["V", "8f", 0.1206, 0.3845, 0.8524], ["O", "4e", 0, 0.5373, 0.25], ["O", "8f", 0.0368, 0.0988, 0.314], ["O", "8f", 0.1459, 0.2813, 0.0459], ["O", "8f", 0.1484, 0.2214, 0.7256], ["O", "8f", 0.2002, 0.4194, 0.3922]], "relaxed_in": "r²SCAN", "starting_structure": "a calculated one from the Alexandria database"}, "values": {"highest_mode_slope_cm-1_per_GPa": -0.1, "highest_mode_gruneisen_parameter": 0.0, "least_gruneisen_parameter_of_modes_from_50_cm-1": -3.2, "modes": [{"frequency_cm-1": 42, "symmetry": "Bg", "allowed_in": "Raman", "gruneisen_parameter": null, "slope_cm-1_per_GPa": null, "kinetic_energy_and_motion": "O 100%; shifts O₂ groups"}, {"frequency_cm-1": 47, "symmetry": "Bu", "allowed_in": "infrared", "gruneisen_parameter": null, "slope_cm-1_per_GPa": null, "kinetic_energy_and_motion": "O 93%; shifts O₂ groups"}, {"frequency_cm-1": 51, "symmetry": "Bg", "allowed_in": "Raman", "gruneisen_parameter": -3.2, "slope_cm-1_per_GPa": -3.9, "kinetic_energy_and_motion": "O 53%, Ca 26%, V 20%"}, {"frequency_cm-1": 71, "symmetry": "Bg", "allowed_in": "Raman", "gruneisen_parameter": 2.5, "slope_cm-1_per_GPa": 4.2, "kinetic_energy_and_motion": "O 84%; shifts O₂ groups"}, {"frequency_cm-1": 71, "symmetry": "Bu", "allowed_in": "infrared", "gruneisen_parameter": 3.1, "slope_cm-1_per_GPa": 5.4, "kinetic_energy_and_motion": "O 94%; shifts O₂ groups"}, {"frequency_cm-1": 78, "symmetry": "Ag", "allowed_in": "Raman", "gruneisen_parameter": -1.5, "slope_cm-1_per_GPa": -2.8, "kinetic_energy_and_motion": "O 71%, Ca 15%"}, {"frequency_cm-1": 87, "symmetry": "Ag", "allowed_in": "Raman", "gruneisen_parameter": 1.1, "slope_cm-1_per_GPa": 2.4, "kinetic_energy_and_motion": "O 65%, V 23%"}, {"frequency_cm-1": 87, "symmetry": "Au", "allowed_in": "infrared", "gruneisen_parameter": 1.1, "slope_cm-1_per_GPa": 2.2, "kinetic_energy_and_motion": "O 84%"}, {"frequency_cm-1": 96, "symmetry": "Bg", "allowed_in": "Raman", "gruneisen_parameter": 0.3, "slope_cm-1_per_GPa": 0.7, "kinetic_energy_and_motion": "O 76%, V 18%"}, {"frequency_cm-1": 98, "symmetry": "Ag", "allowed_in": "Raman", "gruneisen_parameter": 1.9, "slope_cm-1_per_GPa": 4.5, "kinetic_energy_and_motion": "O 88%; turns O₂ groups"}, {"frequency_cm-1": 102, "symmetry": "Au", "allowed_in": "infrared", "gruneisen_parameter": 1.8, "slope_cm-1_per_GPa": 4.3, "kinetic_energy_and_motion": "O 93%"}, {"frequency_cm-1": 103, "symmetry": "Bu", "allowed_in": "infrared", "gruneisen_parameter": 1.8, "slope_cm-1_per_GPa": 4.5, "kinetic_energy_and_motion": "O 77%, V 18%"}, {"frequency_cm-1": 112, "symmetry": "Bg", "allowed_in": "Raman", "gruneisen_parameter": 1.3, "slope_cm-1_per_GPa": 3.5, "kinetic_energy_and_motion": "O 78%, V 16%"}, {"frequency_cm-1": 120, "symmetry": "Bu", "allowed_in": "infrared", "gruneisen_parameter": 2.0, "slope_cm-1_per_GPa": 5.8, "kinetic_energy_and_motion": "O 82%"}, {"frequency_cm-1": 120, "symmetry": "Bg", "allowed_in": "Raman", "gruneisen_parameter": 0.9, "slope_cm-1_per_GPa": 2.7, "kinetic_energy_and_motion": "O 74%, V 22%"}, {"frequency_cm-1": 121, "symmetry": "Au", "allowed_in": "infrared", "gruneisen_parameter": 2.6, "slope_cm-1_per_GPa": 7.5, "kinetic_energy_and_motion": "O 88%; shifts O₂ groups"}, {"frequency_cm-1": 127, "symmetry": "Ag", "allowed_in": "Raman", "gruneisen_parameter": 2.0, "slope_cm-1_per_GPa": 6.2, "kinetic_energy_and_motion": "O 67%, Ca 23%"}, {"frequency_cm-1": 131, "symmetry": "Au", "allowed_in": "infrared", "gruneisen_parameter": 0.6, "slope_cm-1_per_GPa": 1.9, "kinetic_energy_and_motion": "O 57%, Ca 34%"}, {"frequency_cm-1": 139, "symmetry": "Ag", "allowed_in": "Raman", "gruneisen_parameter": 0.9, "slope_cm-1_per_GPa": 3.0, "kinetic_energy_and_motion": "Ca 57%, O 38%"}, {"frequency_cm-1": 145, "symmetry": "Bg", "allowed_in": "Raman", "gruneisen_parameter": -0.1, "slope_cm-1_per_GPa": -0.2, "kinetic_energy_and_motion": "O 68%, V 23%"}, {"frequency_cm-1": 155, "symmetry": "Bu", "allowed_in": "infrared", "gruneisen_parameter": -0.3, "slope_cm-1_per_GPa": -1.2, "kinetic_energy_and_motion": "O 81%, Ca 18%"}, {"frequency_cm-1": 165, "symmetry": "Au", "allowed_in": "infrared", "gruneisen_parameter": 2.1, "slope_cm-1_per_GPa": 8.6, "kinetic_energy_and_motion": "Ca 47%, O 40%"}, {"frequency_cm-1": 167, "symmetry": "Ag", "allowed_in": "Raman", "gruneisen_parameter": 1.3, "slope_cm-1_per_GPa": 5.1, "kinetic_energy_and_motion": "O 66%, V 20%"}, {"frequency_cm-1": 180, "symmetry": "Bg", "allowed_in": "Raman", "gruneisen_parameter": 2.12, "slope_cm-1_per_GPa": 9.2, "kinetic_energy_and_motion": "O 57%, Ca 28%, V 15%"}, {"frequency_cm-1": 186, "symmetry": "Bu", "allowed_in": "infrared", "gruneisen_parameter": 0.8, "slope_cm-1_per_GPa": 3.6, "kinetic_energy_and_motion": "O 72%, Ca 24%"}, {"frequency_cm-1": 186, "symmetry": "Au", "allowed_in": "infrared", "gruneisen_parameter": 1.22, "slope_cm-1_per_GPa": 5.5, "kinetic_energy_and_motion": "Ca 46%, O 42%"}, {"frequency_cm-1": 192, "symmetry": "Ag", "allowed_in": "Raman", "gruneisen_parameter": 1.45, "slope_cm-1_per_GPa": 6.7, "kinetic_energy_and_motion": "Ca 50%, O 42%"}, {"frequency_cm-1": 200, "symmetry": "Au", "allowed_in": "infrared", "gruneisen_parameter": 0.8, "slope_cm-1_per_GPa": 3.9, "kinetic_energy_and_motion": "Ca 42%, O 38%, V 20%"}, {"frequency_cm-1": 205, "symmetry": "Bg", "allowed_in": "Raman", "gruneisen_parameter": 0.67, "slope_cm-1_per_GPa": 3.3, "kinetic_energy_and_motion": "Ca 49%, O 34%, V 17%"}, {"frequency_cm-1": 223, "symmetry": "Bu", "allowed_in": "infrared", "gruneisen_parameter": 0.86, "slope_cm-1_per_GPa": 4.6, "kinetic_energy_and_motion": "Ca 57%, O 25%, V 18%"}, {"frequency_cm-1": 225, "symmetry": "Ag", "allowed_in": "Raman", "gruneisen_parameter": 1.16, "slope_cm-1_per_GPa": 6.3, "kinetic_energy_and_motion": "Ca 51%, O 37%"}, {"frequency_cm-1": 240, "symmetry": "Ag", "allowed_in": "Raman", "gruneisen_parameter": 0.74, "slope_cm-1_per_GPa": 4.3, "kinetic_energy_and_motion": "O 53%, Ca 34%"}, {"frequency_cm-1": 251, "symmetry": "Bg", "allowed_in": "Raman", "gruneisen_parameter": 0.92, "slope_cm-1_per_GPa": 5.5, "kinetic_energy_and_motion": "Ca 62%, O 33%"}, {"frequency_cm-1": 255, "symmetry": "Au", "allowed_in": "infrared", "gruneisen_parameter": 1.08, "slope_cm-1_per_GPa": 6.6, "kinetic_energy_and_motion": "O 45%, Ca 41%"}, {"frequency_cm-1": 255, "symmetry": "Bu", "allowed_in": "infrared", "gruneisen_parameter": 0.53, "slope_cm-1_per_GPa": 3.3, "kinetic_energy_and_motion": "Ca 58%, O 26%, V 16%"}, {"frequency_cm-1": 261, "symmetry": "Bu", "allowed_in": "infrared", "gruneisen_parameter": 0.92, "slope_cm-1_per_GPa": 5.8, "kinetic_energy_and_motion": "O 73%, Ca 17%"}, {"frequency_cm-1": 262, "symmetry": "Bg", "allowed_in": "Raman", "gruneisen_parameter": 0.67, "slope_cm-1_per_GPa": 4.2, "kinetic_energy_and_motion": "O 63%, Ca 28%"}, {"frequency_cm-1": 269, "symmetry": "Au", "allowed_in": "infrared", "gruneisen_parameter": 0.52, "slope_cm-1_per_GPa": 3.4, "kinetic_energy_and_motion": "O 59%, Ca 29%"}, {"frequency_cm-1": 271, "symmetry": "Ag", "allowed_in": "Raman", "gruneisen_parameter": 0.76, "slope_cm-1_per_GPa": 4.9, "kinetic_energy_and_motion": "O 74%"}, {"frequency_cm-1": 285, "symmetry": "Bu", "allowed_in": "infrared", "gruneisen_parameter": 0.89, "slope_cm-1_per_GPa": 6.1, "kinetic_energy_and_motion": "O 48%, Ca 45%"}, {"frequency_cm-1": 294, "symmetry": "Ag", "allowed_in": "Raman", "gruneisen_parameter": 0.82, "slope_cm-1_per_GPa": 5.8, "kinetic_energy_and_motion": "O 62%, Ca 21%, V 17%"}, {"frequency_cm-1": 294, "symmetry": "Bg", "allowed_in": "Raman", "gruneisen_parameter": 0.75, "slope_cm-1_per_GPa": 5.3, "kinetic_energy_and_motion": "Ca 51%, O 36%"}, {"frequency_cm-1": 315, "symmetry": "Au", "allowed_in": "infrared", "gruneisen_parameter": 0.11, "slope_cm-1_per_GPa": 0.9, "kinetic_energy_and_motion": "O 77%, V 17%"}, {"frequency_cm-1": 345, "symmetry": "Bu", "allowed_in": "infrared", "gruneisen_parameter": -0.07, "slope_cm-1_per_GPa": -0.6, "kinetic_energy_and_motion": "O 79%"}, {"frequency_cm-1": 345, "symmetry": "Bg", "allowed_in": "Raman", "gruneisen_parameter": 0.31, "slope_cm-1_per_GPa": 2.6, "kinetic_energy_and_motion": "O 80%"}, {"frequency_cm-1": 363, "symmetry": "Au", "allowed_in": "infrared", "gruneisen_parameter": 0.69, "slope_cm-1_per_GPa": 6.0, "kinetic_energy_and_motion": "O 91%"}, {"frequency_cm-1": 364, "symmetry": "Ag", "allowed_in": "Raman", "gruneisen_parameter": 0.59, "slope_cm-1_per_GPa": 5.2, "kinetic_energy_and_motion": "O 95%"}, {"frequency_cm-1": 372, "symmetry": "Bu", "allowed_in": "infrared", "gruneisen_parameter": 0.32, "slope_cm-1_per_GPa": 2.8, "kinetic_energy_and_motion": "O 86%"}, {"frequency_cm-1": 375, "symmetry": "Bg", "allowed_in": "Raman", "gruneisen_parameter": 0.29, "slope_cm-1_per_GPa": 2.6, "kinetic_energy_and_motion": "O 87%"}, {"frequency_cm-1": 389, "symmetry": "Au", "allowed_in": "infrared", "gruneisen_parameter": 0.35, "slope_cm-1_per_GPa": 3.3, "kinetic_energy_and_motion": "O 88%"}, {"frequency_cm-1": 389, "symmetry": "Ag", "allowed_in": "Raman", "gruneisen_parameter": 0.42, "slope_cm-1_per_GPa": 3.9, "kinetic_energy_and_motion": "O 90%"}, {"frequency_cm-1": 403, "symmetry": "Bu", "allowed_in": "infrared", "gruneisen_parameter": 0.16, "slope_cm-1_per_GPa": 1.6, "kinetic_energy_and_motion": "O 88%"}, {"frequency_cm-1": 406, "symmetry": "Bg", "allowed_in": "Raman", "gruneisen_parameter": 0.1, "slope_cm-1_per_GPa": 0.9, "kinetic_energy_and_motion": "O 80%, V 19%"}, {"frequency_cm-1": 419, "symmetry": "Ag", "allowed_in": "Raman", "gruneisen_parameter": 0.52, "slope_cm-1_per_GPa": 5.3, "kinetic_energy_and_motion": "O 86%"}, {"frequency_cm-1": 421, "symmetry": "Bu", "allowed_in": "infrared", "gruneisen_parameter": 0.55, "slope_cm-1_per_GPa": 5.6, "kinetic_energy_and_motion": "O 80%, V 15%"}, {"frequency_cm-1": 425, "symmetry": "Au", "allowed_in": "infrared", "gruneisen_parameter": 0.66, "slope_cm-1_per_GPa": 6.7, "kinetic_energy_and_motion": "O 92%"}, {"frequency_cm-1": 442, "symmetry": "Bg", "allowed_in": "Raman", "gruneisen_parameter": 0.51, "slope_cm-1_per_GPa": 5.4, "kinetic_energy_and_motion": "O 89%"}, {"frequency_cm-1": 534, "symmetry": "Au", "allowed_in": "infrared", "gruneisen_parameter": 0.99, "slope_cm-1_per_GPa": 12.8, "kinetic_energy_and_motion": "V 58%, O 42%"}, {"frequency_cm-1": 549, "symmetry": "Ag", "allowed_in": "Raman", "gruneisen_parameter": 0.89, "slope_cm-1_per_GPa": 11.8, "kinetic_energy_and_motion": "V 56%, O 44%"}, {"frequency_cm-1": 757, "symmetry": "Bu", "allowed_in": "infrared", "gruneisen_parameter": 0.51, "slope_cm-1_per_GPa": 9.2, "kinetic_energy_and_motion": "O 71%, V 29%; stretches V–O"}, {"frequency_cm-1": 779, "symmetry": "Bg", "allowed_in": "Raman", "gruneisen_parameter": 0.43, "slope_cm-1_per_GPa": 8.1, "kinetic_energy_and_motion": "O 71%, V 28%; stretches V–O"}, {"frequency_cm-1": 805, "symmetry": "Au", "allowed_in": "infrared", "gruneisen_parameter": 0.35, "slope_cm-1_per_GPa": 6.9, "kinetic_energy_and_motion": "O 66%, V 34%; stretches V–O"}, {"frequency_cm-1": 819, "symmetry": "Ag", "allowed_in": "Raman", "gruneisen_parameter": 0.33, "slope_cm-1_per_GPa": 6.5, "kinetic_energy_and_motion": "O 68%, V 32%; stretches V–O"}, {"frequency_cm-1": 822, "symmetry": "Bu", "allowed_in": "infrared", "gruneisen_parameter": 0.43, "slope_cm-1_per_GPa": 8.5, "kinetic_energy_and_motion": "O 71%, V 29%; stretches V–O"}, {"frequency_cm-1": 857, "symmetry": "Bg", "allowed_in": "Raman", "gruneisen_parameter": 0.39, "slope_cm-1_per_GPa": 8.0, "kinetic_energy_and_motion": "O 71%, V 28%; stretches V–O"}, {"frequency_cm-1": 859, "symmetry": "Ag", "allowed_in": "Raman", "gruneisen_parameter": 0.34, "slope_cm-1_per_GPa": 7.0, "kinetic_energy_and_motion": "O 69%, V 31%; stretches V–O"}, {"frequency_cm-1": 873, "symmetry": "Bu", "allowed_in": "infrared", "gruneisen_parameter": 0.24, "slope_cm-1_per_GPa": 5.0, "kinetic_energy_and_motion": "O 72%, V 27%; stretches V–O"}, {"frequency_cm-1": 887, "symmetry": "Bg", "allowed_in": "Raman", "gruneisen_parameter": 0.3, "slope_cm-1_per_GPa": 6.3, "kinetic_energy_and_motion": "O 78%, V 22%; stretches V–O"}, {"frequency_cm-1": 905, "symmetry": "Au", "allowed_in": "infrared", "gruneisen_parameter": 0.26, "slope_cm-1_per_GPa": 5.7, "kinetic_energy_and_motion": "O 79%, V 21%; stretches V–O"}, {"frequency_cm-1": 931, "symmetry": "Bu", "allowed_in": "infrared", "gruneisen_parameter": 0.22, "slope_cm-1_per_GPa": 5.0, "kinetic_energy_and_motion": "O 94%; stretches V–O"}, {"frequency_cm-1": 937, "symmetry": "Bg", "allowed_in": "Raman", "gruneisen_parameter": 0.22, "slope_cm-1_per_GPa": 5.0, "kinetic_energy_and_motion": "O 88%; stretches V–O"}, {"frequency_cm-1": 940, "symmetry": "Ag", "allowed_in": "Raman", "gruneisen_parameter": 0.23, "slope_cm-1_per_GPa": 5.2, "kinetic_energy_and_motion": "O 84%, V 16%; stretches V–O"}, {"frequency_cm-1": 964, "symmetry": "Au", "allowed_in": "infrared", "gruneisen_parameter": 0.21, "slope_cm-1_per_GPa": 4.8, "kinetic_energy_and_motion": "O 75%, V 25%; stretches V–O"}, {"frequency_cm-1": 1603, "symmetry": "Au", "allowed_in": "infrared", "gruneisen_parameter": 0.0, "slope_cm-1_per_GPa": -0.1, "kinetic_energy_and_motion": "O 100%; stretches O–O"}, {"frequency_cm-1": 1603, "symmetry": "Ag", "allowed_in": "Raman", "gruneisen_parameter": 0.0, "slope_cm-1_per_GPa": -0.1, "kinetic_energy_and_motion": "O 100%; stretches O–O"}], "bulk_modulus_GPa": 42, "percent_change_of_axes_for_1_percent_of_volume": {"a": 0.44, "b": 0.15, "c": 0.55}}, "ground_state": {"method": "r²SCAN", "program": "dft", "energy_above_hull_meV_per_atom": 33, "magnetic_order": "antiferromagnetic", "kind_of_order_is_decided_in_this_method": false}, "notes_on_the_results": {"notes": ["A separate calculation of its harmonic spectrum, by frozen waves, found no imaginary mode at its own wavevectors.", "The remaining notes are on the crystal's structure and ground state.", "The magnetic order is undecided, since the lowest states are too close to rank with confidence.", "The gap depends on the order: in r²SCAN and on the same k-points, another state, with a net moment of 2.0 μB per formula unit, has a gap that is 0.05 eV narrower."]}, "run_times": {"this_property": ["r²SCAN relaxation in a fixed cell, 7 runs (26 atoms, 120 k-points, spin-polarised): from 53 s (1 step) to 2.7 min (7 steps) on 16 vCPUs (AMD EPYC), summing to 14 min.", "r²SCAN finite-difference Γ-point phonons with their ground state, 3 runs (26 atoms, 48 k-points, spin-polarised): 18 to 19 min each on 16 vCPUs (AMD EPYC), summing to 55 min.", "Together these used 18 vCPU-hours."]}}